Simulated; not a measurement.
{"formula": "Ba4SrSn5O15", "space_group": "R-3m", "property": "point defect", "of": {"defect": "Sn vacancy", "site": ["Sn", "6c", 0, 0, 0.0995]}, "method": {"name": "r²SCAN supercell at one k-point, searched from several starting structures in PBEsol, corrected for its size, and set against HSE06's band edges", "program": "VASP 6.6.1, with our DFT code for the band edges and the permittivity, and pydefect 0.10.1 for the correction"}, "notes": ["Only the nearest neighbours are listed, so longer bonds may be left out.", "The remaining notes are on the crystal's structure and ground state.", "The gap of an oxide of Zn, Cd, In or tetravalent Sn in r²SCAN is often half the real one."], "caution": "Some of these results are doubtful; see the notes after them.", "values": {"stable_charges": null, "transition_levels": null, "formation_energy_with_fermi_level_at_valence_band_top_eV": null, "formation_energy_with_fermi_level_in_mid_gap_eV": null}, "structure": {"cell": {"a": 5.824, "c": 35.637}, "sites": [["Ba", "6c", 0, 0, 0.2], ["Ba", "6c", 0, 0, 0.3994], ["Sr", "3a", 0, 0, 0], ["Sn", "3b", 0, 0, 0.5], ["Sn", "6c", 0, 0, 0.0995], ["Sn", "6c", 0, 0, 0.3003], ["O", "9e", 0.5, 0, 0], ["O", "18h", 0.1648, 0.8352, 0.9344], ["O", "18h", 0.1665, 0.8335, 0.1332]], "relaxed_in": "r²SCAN", "starting_structure": "a calculated one from the Materials Project"}, "ground_state": {"method": "r²SCAN", "program": "our DFT code", "energy_above_hull_meV_per_atom": 8, "magnetic_order": "none"}, "notes_on_the_results": {"notes": ["Charges from +2 to −4 were calculated, in a supercell of 75 atoms whose images lie 10.1 Å apart. There, at one mean-value k-point, away from Γ, VASP relaxed 56 defect structures with PBEsol, and then, with r²SCAN, the best at each charge that the defect held. A relaxation stops, often at its first step in the second functional, once it is predicted to gain under 4 meV more in the first or 8 meV in the second, and that gain is counted. One that runs out of steps may have up to 50 meV left. The size correction (after Kumagai and Oba) uses a static permittivity of 21 to 26 by axis. Of three sites it is on the one that is lowest at a charge of −4, by 0.03 and 0.11 eV in PBEsol. Its other charges were started only there, and on another site its levels may differ.", "The band edges are HSE06's, by our DFT code, 2.6 eV apart. Aligned by the mean electrostatic potential, HSE06's valence-band top lies 0.83 eV below r²SCAN's, and its conduction-band bottom 0.12 eV above r²SCAN's, whose gap is 1.68 eV with the supercell's settings. These values leave out spin–orbit coupling, which hardly changes the ground state's gap. Unless it is said below, a deep level stays put while those edges move, so its depth changes by that edge's shift.", "The defect's levels aren't settled, since at a charge of 0 a run didn't finish or didn't settle.", "The study goes on without counting those runs of the defect, so none of the numbers below is settled. Started from the distortion around one of the defect's states, the perfect supercell falls by 0.24 eV in PBEsol, and each state's energy may hold a gain of that kind. As the Fermi level rises through the gap, the defect's charge goes from +2 to +1, then 0, then −4. (+2/+1) lies 0.56 eV above the valence-band top and 2.06 eV below the conduction-band bottom. (+1/0) lies 1.38 eV above the valence-band top and 1.24 eV below the conduction-band bottom. (0/−4) lies 1.52 eV above the valence-band top and 1.10 eV below the conduction-band bottom. It takes more than one electron at once (negative U), and there the charge −1 lies 0.01 eV higher, −2 lies 0.59 eV higher and −3 lies 0.02 eV higher.", "At a charge of −4, its 6 nearest O (at first 2.06 Å away) move about 0.15 Å outwards. At a charge of 0, one O atom nearby moves 1.8 Å, and then has 2 O at 1.47 Å. At a charge of +1, with one unpaired electron and 81% of the atoms' spin on three O, one O atom nearby moves 1.6 Å towards the site, and then has 2 O at 1.36 to 1.39 Å. At a charge of +2, one O atom nearby moves 1.6 Å towards the site, and then has 2 O at 1.37 Å.", "Formation energy, not settled: 6.08 eV with the Fermi level in mid-gap (4.21 eV at the valence-band top and 1.73 eV at the conduction-band bottom), under the conditions of growth that favour the defect most, with a chemical potential, counted from the element at 0 K, of −4.12 eV for Sn, in equilibrium with O₂ gas at 1000 K and 1 bar, solid BaSnO₃ from the Materials Project and solid Ba₄Sn₃O₁₀ (structure by analogy). Under the conditions that favour it least, it costs 4.12 eV more. These energies put the crystal 8 meV per atom above its competing phases of other formulas, which is within the functional's error, so it is taken as level with them, which narrows the chemical potentials' range or fixes them.", "At a charge of 0 the defect can capture a hole from the valence-band top, which frees 1.38 eV. Its luminescence isn't settled, since its levels aren't, so these numbers are only for information. The atoms then rearrange, by 15.4 amu^½ Å in mass-weighted distance, and give 0.74 eV to phonons, so the emission peaks at 0.65 eV. Of that relaxation, 0.29 eV is the correction for the cell's size, mostly for the ions' polarisation beyond it. The motion and its forces are only those within the cell. An atom moves by 1.5 Å or more, so that distance is too long if a like site lies nearer. By the forces that set off that motion, the phonons' mean energy is 39 meV, and so the Huang–Rhys factor is 19. That makes the band 0.40 eV wide at half its height in the cold, and 0.50 eV at 300 K. The two states' parabolas cross 0.14 eV up, which is the classical barrier to capture without light. Any error in HSE06's gap passes into these energies.", "At a charge of 0 at least one starting structure didn't settle, or rearranged the whole cell, and is left out. At a charge of −2 or above, the vacancy's holes can bond the anions around it in many ways. So further starting structures brought those anions together, or moved one towards the empty site. The most promising new structures, if any, were also relaxed in r²SCAN, and count where it finds them clearly lower. A still lower one isn't ruled out.", "Another form of this crystal is 1 meV per atom lower, so this one may be unstable to a distortion that this supercell can't hold."], "on_the_method": {"known_error": "This sort of defect wasn't checked systematically, but donors' levels deeper than 0.1 eV were 0.4 eV from measured ones on average, and anion vacancies' 0.6 eV; formation energies were 0.5 eV off for Schottky and Frenkel pairs, nearly all in halides, and a like calculation of neutral oxygen vacancies was 0.8 eV off."}}, "run_times": {"this_property": ["Our DFT code, r²SCAN single point (25 atoms, 32 k-points): 12 s on 4 vCPUs (AMD EPYC).", "Our DFT code, HSE06 single point (25 atoms, 32 k-points): 58 s on 16 vCPUs (AMD EPYC).", "Our DFT code, r²SCAN single point with band energies (25 atoms, 50 k-points, bands at 4 k-points): 19 s on 4 vCPUs (AMD EPYC).", "Our DFT code, r²SCAN DFPT Γ-point phonons, permittivity and Born charges with their ground state (25 atoms, 49 k-points, further k-points of its own for the field's response): 1.9 min on 16 vCPUs (AMD EPYC).", "pydefect, finite-size charge corrections, 50 runs: 2 to 4 s each on 4 vCPUs, summing to 2.0 min.", "Its runs, timed or not, include those on the perfect crystal, and any on an element, but not those behind its hull of competing phases."]}}